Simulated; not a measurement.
{"formula": "Y4RhCu2Zn", "space_group": "R-3m", "property": "orbital make-up of the electronic states", "method": {"name": "r²SCAN, with Löwdin's projections of the states", "program": "our DFT code", "known_error": "In our tests on 61 crystals, our DFT code and VASP agreed within 0.05 eV on a centre and 1 point on a share nine times in ten, but another choice of orbitals often changes a share by 10 to 60% of itself, and typically moves a centre by 0.1 eV, or by 0.3 for an early metal's d and 0.7 for a metal's p."}, "notes": ["Our DFT code projects the states on free atoms' orbitals, made orthogonal by Löwdin's method, and our own script averages over energy, so counts and shares are approximate.", "A shell's centre is the mean energy of the middle 80% of its filled states, over all its element's atoms, and its marks are the means around their 10% and 90% points. Its count includes its share of the bonds, so a formally empty shell has one too.", "In our tests against measurement (in arXiv:1505.05245 and arXiv:2007.11150), r²SCAN put the d states of Zn and Cd 1.6 to 3.2 eV too high.", "Energies are from the Fermi level, and states are counted down to −12 eV, or −17 for Y 4d and Zn 3d. A shell may have gaps between its marks, so its centre is a mean and needn't be a level. Weight in a distant band can pull a mark far out, and the centre too.", "Densities of states are of both spins, and are converged to about 5%, except beside narrow peaks and in dips. Those at the Fermi level are averaged over about 0.1 eV, so beside a steep edge they take in its tail.", "The rest of the states lies in shells that aren't named, such as most elements' outer s, or in no orbital, as between the atoms. Most metals' empty p shells aren't projected on, so their neighbours' counts and shares take in part of that weight.", "The d shell of Y is wide enough to take in part of the neighbours' states, so its weight in the filled states and at the Fermi level can be too high."], "values": {"filled_shells": {"Y 4d": {"electrons_per_atom": 2.3, "centre_eV": -1.99, "lower_mark_eV": -4.0, "upper_mark_eV": -0.3}, "Rh 4d": {"electrons_per_atom": 8.4, "centre_eV": -2.44, "lower_mark_eV": -3.4, "upper_mark_eV": -1.7}, "Cu 3d": {"electrons_per_atom": 9.7, "centre_eV": -3.08, "lower_mark_eV": -3.4, "upper_mark_eV": -2.5}, "Zn 3d": {"electrons_per_atom": 9.9, "centre_eV": -7.19, "lower_mark_eV": -7.2, "upper_mark_eV": -7.2}}, "states_at_the_fermi_level_per_eV_per_atom": 0.61, "mean_states_per_eV_per_atom_in_ranges_from_the_fermi_level": {"−1.5 to 0 eV": 0.55, "−0.3 to 0 eV": 0.65, "0 to 0.3 eV": 0.52, "0 to 1.5 eV": 0.7}, "shares_at_the_fermi_level_percent": {"Y 4d": 61, "Rh 4d": 6, "Cu 3d": 5, "the rest": 28}, "states_at_the_fermi_level_per_eV_per_atom_of_its_element": {"Y 4d": 0.74, "Rh 4d": 0.29, "Cu 3d": 0.11, "Zn 3d": 0.014}}, "structure": {"cell": {"a": 4.919, "c": 24.055}, "sites": [["Y", "6c", 0, 0, 0.1212], ["Y", "6c", 0, 0, 0.3718], ["Rh", "3a", 0, 0, 0], ["Cu", "6c", 0, 0, 0.2453], ["Zn", "3b", 0, 0, 0.5]], "relaxed_in": "r²SCAN", "starting_structure": "a calculated one from the Alexandria database"}, "ground_state": {"method": "r²SCAN", "program": "our DFT code", "energy_above_hull_meV_per_atom": 13, "magnetic_order": "none"}, "notes_on_the_results": {"notes": ["Within 1.5 eV of the Fermi level the density of states, per eV and atom and averaged over about 0.1 eV, is highest (1.02) at +1.35 eV. Within 1.5 eV of the Fermi level it is lowest (0.26) at the lower end of that range."]}, "run_times": {"this_property": ["Our DFT code, r²SCAN single point with density of states (8 atoms, 9×9×9 k-mesh, 16×16×16 k-mesh for the density of states): 31 s on 16 vCPUs (AMD EPYC)."]}}